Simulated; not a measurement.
{"formula": "CmCl3", "space_group": "P6_3/m", "property": "effective masses", "method": {"name": "r²SCAN without spin–orbit coupling or phonons, as the bare bands' conductivity masses, averaged over each edge's carriers at 300 K", "program": "The DFT code and BoltzTraP2 26.3.1"}, "notes": ["A carrier's mass is the harmonic mean over directions.", "The distance to the next band is the least at one k-point, among the states within 0.1 eV of the edge.", "The moments are held in their order, which a real crystal may have lost at 300 K. Another order, even of nearly the same energy, can halve or double a heavy mass.", "Values are capped at 50 mₑ. A heavier mass is only rough, and the interpolation's noise can make it far too light.", "In reality an actinide's 5f bands are much changed by spin–orbit coupling and by correlation, which are left out, so the figures for any edge that is made of them are only a rough guide.", "The remaining notes are on the crystal's structure and ground state.", "Nearly all the compounds of Cm from which the hull is built are copies of like elements' compounds, so a missing competing phase is likelier than usual.", "The gap of a halide in r²SCAN is typically 25 to 35% too narrow, by our tests.", "With spin–orbit coupling a gap in r²SCAN is usually too narrow, so it needn't be nearer the real one than the gap without.", "r²SCAN can choose the wrong magnetic order, or give one to a crystal that really has none."], "caution": "Some of these results are doubtful; see the notes after them.", "values": {"electron_mass_mₑ": "over 50", "electron_masses_by_direction_mₑ": {"in the ab plane": 46, "along c": "over 50"}, "electron_density_of_states_mass_mₑ": 27, "effective_density_of_conduction_states_at_300_K_per_cm3": 3.5e+21, "distance_to_the_next_conduction_band_of_its_spin_eV": 0.0, "hole_mass_mₑ": 3.8, "hole_masses_by_direction_mₑ": {"in the ab plane": 4.4, "along c": 2.9}, "hole_density_of_states_mass_mₑ": 7.9, "effective_density_of_valence_states_at_300_K_per_cm3": 5.6e+20, "distance_to_the_next_valence_band_of_its_spin_eV": 0.0}, "structure": {"cell": {"a": 7.446, "c": 4.196}, "sites": [["Cm", "2c", "1/3", "2/3", 0.25], ["Cl", "6h", 0.3902, 0.0869, 0.25]], "relaxed_in": "r²SCAN", "starting_structure": "a measured one from the Crystallography Open Database"}, "ground_state": {"method": "r²SCAN", "program": "dft", "energy_above_hull_meV_per_atom": 0, "magnetic_order": "antiferromagnetic"}, "notes_on_the_results": {"notes": ["Electrons: 46.4 mₑ in the ab plane and 100 along c, with a harmonic mean of 57. Their density-of-states mass, with all bands and valleys, is 26.9 mₑ. At the edge's own wavevector, the next band of its spin lies 0.01 eV higher. Among the states within 0.1 eV of the edge, that vertical distance falls to zero.", "The magnetic cell is twice as large as the crystal's primitive cell. That folds the bands, so the next band can be the same one, brought from another wavevector."], "on_the_method": {"known_error": "We have no test on magnets or on bands as narrow as its electrons' and holes', whose masses depend strongly on the functional, and whose real carriers often hop as small polarons."}}, "run_times": {"this_property": ["r²SCAN single point with band energies, 5 runs (16 atoms, 5×5×5 k-mesh, spin-polarised): from 17 s (bands at 36 k-points) to 83 s (bands at 320 k-points) on 16 vCPUs (AMD EPYC), summing to 4.9 min.", "BoltzTraP2, band interpolation and Boltzmann transport (16 atoms, 46 bands, 524 irreducible k-points): 11 s on 4 vCPUs (AMD EPYC).", "Together these used 80 vCPU-minutes."]}}